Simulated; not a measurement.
{"formula": "Co2Ni4Zn", "space_group": "C2/m", "property": "magnetic moments under pressure", "method": {"name": "r²SCAN, from cells of slightly less and more volume with the shape and atoms relaxed, at 0 K", "program": "dft", "known_error": "In our tests of r²SCAN on three strongly magnetic metals, the net moment's fall with pressure was within 12% of the measured one in two of them, but three times too small in YFe₂, and in 29 crystals whose d ln m/d ln V was 1 or more, another meta-GGA found no magnetic order in half, and typically differed by a factor of two in the rest."}, "notes": ["The remaining notes are on the crystal's structure and ground state.", "r²SCAN puts the magnetic metals Cr, Fe and Co too low in energy beside many of their compounds, so one that has been made can seem unstable, most of all where that element is among its competing phases.", "r²SCAN can give a metal moments that are too large, or that the real one lacks, and can choose the wrong order."], "values": {"log_moment_slope_with_log_volume": 0.67, "hydrostatic_bulk_modulus_GPa": 200}, "structure": {"cell": {"a": 7.769, "b": 3.526, "c": 5.633, "beta": 99.34}, "sites": [["Co", "4i", 0.1478, 0, 0.4379], ["Ni", "4i", 0.2864, 0, 0.8532], ["Ni", "4i", 0.427, 0, 0.2905], ["Zn", "2a", 0, 0, 0]], "relaxed_in": "r²SCAN", "starting_structure": "a calculated one from the Alexandria database"}, "ground_state": {"method": "r²SCAN", "program": "dft", "energy_above_hull_meV_per_atom": 55, "magnetic_order": "ferromagnetic"}, "notes_on_the_results": {"notes": ["With 2% less and more volume (steps of 0.02 in ln V), and the shape and atoms relaxed, in the same magnetic order, the pressure changes by +4.20 and −3.81 GPa, which is a bulk modulus of 200 GPa. Each 1% of volume changes a by 0.30%, b by 0.35% and c by 0.36%, and the angles too.", "The integral of the spin density's size, which is 1.01 μB per atom, changes by −1.33% when squeezed and by +1.34% when stretched, so d ln m/d ln V is 0.67. The net moment changes by −0.064 and +0.065 μB per formula unit."]}, "run_times": {"this_property": ["r²SCAN relaxation in a fixed cell, 9 runs (7 atoms, 1,280 k-points, spin-polarised): from 19 s (2 steps) to 89 s (3 steps) on 16 vCPUs, summing to 8.6 min."]}}